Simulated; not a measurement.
{"formula": "Ba2CaSnS4", "space_group": "P2/m", "property": "surface energy and band edges", "of": {"face": "(1 0 -1)", "terminations": ["S, with BaSn at 0.12 Å beneath it as cut", "BaCaS2, with S at 2.91 Å beneath it as cut"]}, "method": {"name": "r²SCAN+rVV10 on a slab, with HSE06 for the band edges that are marked so", "program": "dft", "known_error": "In our tests on ten faces, ionisation energies were on average 0.4 eV off in HSE06 and 0.8 in r²SCAN, and up to 1.1 and 1.7 too low (MgO), and seven faces' affinities 0.3 and 0.4 eV off on average, and up to 0.9 and 1.2; the surface energy is untested."}, "notes": ["The cut breaks 5.4 Ba–S (3.11 to 3.16 Å), 2.7 Ca–S (2.92 Å) and 2.7 Sn–S (2.97 Å) bonds per nm², for the two new faces together.", "The slab's two sides differ, so its energy and stress are their means, and any pair of numbers is in the order of the terminations.", "The slab is bare and stoichiometric. A learned potential (PET-OMat) chose its cut and starting positions, from which r²SCAN+rVV10 relaxed it, with its middle held. A reconstruction may have been missed.", "The values leave out spin–orbit coupling.", "The remaining notes are on the crystal's structure and ground state.", "The gap in r²SCAN+rVV10 is typically 20 to 30% too narrow, by our tests."], "values": {"mean_surface_energy_J_per_m2": 0.42, "ionisation_energy_eV": [4.05, 3.54], "electron_affinity_eV": [2.43, 1.92], "ionisation_energy_hse06_eV": [4.27, 3.76], "electron_affinity_hse06_eV": [2.14, 1.63], "mean_tensile_surface_stress_averaged_over_directions_N_per_m": 0.8, "outer_atoms_move_out_from_slab_middle_A": [{"S": -0.21}, {"S": 0.01, "Ba": 0.08, "Ca": -0.18}]}, "structure": {"cell": {"a": 7.408, "b": 4.292, "c": 7.477, "beta": 109.38}, "sites": [["Ba", "1a", 0, 0, 0], ["Ba", "1f", 0, 0.5, 0.5], ["Ca", "1e", 0.5, 0.5, 0], ["Sn", "1g", 0.5, 0, 0.5], ["S", "2m", 0.2748, 0, 0.7629], ["S", "2n", 0.2722, 0.5, 0.2517]], "relaxed_in": "r²SCAN+rVV10", "starting_structure": "a calculated one from the Alexandria database", "slab": {"atoms": 32, "thickness_A": 24.3, "surface_cell": {"a": 4.29, "b": 8.6, "gamma": 90.0}}}, "ground_state": {"method": "r²SCAN+rVV10", "program": "dft", "energy_above_hull_meV_per_atom": 99, "magnetic_order": "none"}, "run_times": {"this_property": ["The learned potential PET-OMat, first guess at the structure, which DFT may not use (8 atoms): 12 s on 4 vCPUs (AMD EPYC).", "The learned potential PET-OMat, screening and relaxations of candidate slabs, 3 runs (at most 128 atoms): from 33 s (1 face) to 2.8 min (13 faces) on 16 vCPUs (AMD EPYC), summing to 4.1 min.", "r²SCAN+rVV10 single point, 8 runs (cell with vacuum): from 8 s (24 atoms, 15 k-points) to 37 s (48 atoms, 9 k-points) on 16 vCPUs, summing to 2.6 min.", "r²SCAN+rVV10 single point, 5 runs: from 10 s (8 atoms, 60 k-points) to 22 s (32 atoms, 4 k-points, cell with vacuum) on 4 vCPUs (AMD EPYC), summing to 83 s.", "r²SCAN+rVV10 relaxation in a fixed cell, 6 runs (cell with vacuum): from 15 s (32 atoms, 4 k-points, 4 steps) to 52 s (48 atoms, 6 k-points, 6 steps) on 16 vCPUs, summing to 3.3 min.", "r²SCAN+rVV10 single point with band energies, 3 runs (cell with vacuum): from 42 s (32 atoms, 15 k-points, bands at 26 k-points) to 1.7 min (48 atoms, 9 k-points, bands at 20 k-points) on 16 vCPUs, summing to 3.6 min.", "r²SCAN+rVV10 single point with band energies, 2 runs (8 atoms, bands at 1 k-point): 8 s (45 k-points) and 10 s (48 k-points) on 4 vCPUs (AMD EPYC).", "HSE06 single point with band energies (8 atoms, 48 k-points, bands at 6 k-points): 25 s on 16 vCPUs (Intel Xeon).", "HSE06 single point, 3 runs (cell with vacuum): from 36 s to 82 s (both of those: 32 atoms, 4 k-points) on 16 vCPUs, summing to 2.8 min.", "Together these used 4.6 vCPU-hours.", "These runs were for 3 cuts of its faces together."]}}